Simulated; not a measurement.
{"formula": "Ni2IrCu", "space_group": "Pmm2", "property": "band gap", "method": {"name": "HSE06, without phonons or spin–orbit coupling", "program": "dft", "known_error": "In our tests HSE06 closed several narrow gaps, of up to 0.3 eV, and an optical one of 0.75 eV. A zero can also be false where the real crystal has a lower symmetry."}, "notes": ["The remaining notes are on the crystal's structure and ground state.", "r²SCAN can give a metal moments that are too large, or that the real one lacks, and can choose the wrong order."], "values": {"band_gap_eV": 0.0}, "structure": {"cell": {"a": 2.575, "b": 4.167, "c": 4.409}, "sites": [["Ni", "1a", 0, 0, 0], ["Ni", "1b", 0, 0.5, 0.3355], ["Ir", "1c", 0.5, 0, 0.4964], ["Cu", "1d", 0.5, 0.5, 0.8455]], "relaxed_in": "r²SCAN", "starting_structure": "a calculated one from the Alexandria database"}, "ground_state": {"method": "r²SCAN", "program": "dft", "energy_above_hull_meV_per_atom": 68, "band_gap_eV": 0.0, "band_gap_with_spin_orbit_eV": 0.0, "magnetic_order": "ferromagnetic"}, "notes_on_the_results": {"notes": ["Neither spin has a gap at the Fermi level in HSE06.", "HSE06's result is from a start with a U on the d or f orbitals (but none in the result), which ends 11 meV per atom below the usual start, with no atom moved."]}, "run_times": {"this_property": ["HSE06 single point with band energies, 2 runs (4 atoms, 378 k-points, bands at 12 k-points, spin-polarised): 31 to 42 s each on 16 vCPUs.", "HSE06 single point (4 atoms, 378 k-points, spin-polarised): 32 s on 16 vCPUs (Intel Xeon).", "Together these used 28 vCPU-minutes."]}}